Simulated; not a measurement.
{"formula": "Zr2Nb2Pt", "space_group": "I4/mmm", "property": "optical response and colour of a metal", "method": {"name": "r²SCAN", "program": "dft", "known_error": "In our tests on 21 metals, its reflectance near 633 nm missed the measured one by 4 percentage points in the median, but by 19 to 28 in copper, TiN and AuAl₂, and in an earlier test by 38 in VN."}, "notes": ["The spectrum is that of independent particles, without local fields or spin–orbit coupling. The free electrons' damping isn't calculated, but taken as 0.1 eV. The transitions between bands are smeared by 0.1 eV, and their lifetimes, which would smooth peaks and dips, are left out.", "A reflectance is a flat surface's at normal incidence, and the colour is that of its mirror reflection in daylight. They and ε are means over polarisations. The film is free-standing and has that mean ε, and the sunlight is AM1.5G. The sphere is far smaller than the wavelength, and a value for a range is a mean over photon energy.", "The lowest plasmon is taken as the first energy at which ε₁ rises through zero with an ε₂ under 2, or under 5 if that zero is sharp. The strongest peak of energy loss can lie far higher. Over 8 eV ε₁ often grazes zero, so the plasmon can be many eV wide, and another zero could have counted. Its energy hasn't been tested against measurement."], "structure": {"cell": {"a": 3.382, "c": 16.636}, "sites": [["Zr", "4e", 0, 0, 0.4018], ["Nb", "4e", 0, 0, 0.2052], ["Pt", "2a", 0, 0, 0]], "relaxed_in": "r²SCAN", "starting_structure": "a calculated one, made by putting other elements into a structure from the Materials Project or the Crystallography Open Database and relaxing it with the learned potential PET-OMat"}, "values": {"unscreened_plasma_energy_of_free_electrons_eV": 4.8, "least_unscreened_plasma_energy_over_polarisations_eV": 4.04, "polarisation_of_plasmon_and_onset": "across c", "lowest_plasmon_eV": 10.89, "interband_onset_eV": null, "reflectance_percent": {"450 nm": 58, "550 nm": 61, "633 nm": 66, "650 nm": 66}, "permittivity_at_633_nm": {"ε1": -9.5, "ε2": 30}, "interband_ε2": {"0.5 eV": 88, "0.75 eV": 57, "1 eV": 57, "1.25 eV": 36, "1.5 eV": 30, "2 eV": 28, "3 eV": 14, "5 eV": 16}, "plasmonic_quality_−ε1/ε2_at_633_nm": 0.32, "colour_CIELAB": {"L*": 83, "a*": 1, "b*": 4, "C*": 4}, "sunlight_absorbed_by_an_opaque_piece_percent": 35, "daylight_through_a_10_nm_film_percent": 17, "width_of_hyperbolic_range_eV": 0.0, "absorption_of_a_small_sphere_in_water_um2_per_um3": {"400 to 700 nm": 13, "700 to 1350 nm": 3.8}, "mean_interband_ε2_from_800_to_2500_nm": 51}, "ground_state": {"method": "r²SCAN", "program": "dft", "energy_above_hull_meV_per_atom": 12, "magnetic_order": "none"}, "notes_on_the_results": {"notes": ["The free electrons' plasma energy is 4.80 eV (5.1 across c and 4.0 along c). The plasmon is given for light polarised across c, where the crystal conducts best. That polarisation's ε₁ first rises through zero at 1.50 eV, but with an ε₂ of 31 that is too damped to count as a plasmon. The lowest zero that is sharp, or has little loss, is the plasmon at 10.89 eV.", "Up to 8 eV, the mean ε₂ of the transitions between bands has a local peak of 16 at 5.0 eV. For light polarised across c, the ε₂ of the transitions between bands is already over 1 at 0.3 eV, the lowest energy that is looked at, so no onset is given. A clear window, in which it stays under 1 just above the plasmon, is looked for only where the plasmon lies under 5 eV.", "At 633 nm, depending on the polarisation, it reflects 68% across c and 63% along c, a contrast of 5 points.", "Between 0.5 and 5 eV, a small sphere of it in water absorbs with its most prominent peak at 4.60 eV, where its cross-section for each volume is 38 μm² per μm³ and ε is −1.3 + 11i for the polarisation that absorbs most. The sphere's plasmon needs ε₁ near −3.5 and a small ε₂.", "From 2.97 eV to 3.53 eV, ε₁ is negative for one polarisation and positive for another, and that is the widest of several such stretches. But to count as hyperbolic it has to be larger in size than ε₂ in both, and no such range is 0.05 eV wide. Within that stretch it comes nearest at 3.28 eV, where ε is −3.3 + 12i across c and 2.1 + 16i along c."]}, "run_times": {"this_property": ["r²SCAN single point with independent-particle optics (5 atoms, 675 k-points, 54 empty bands, k·p interpolation between the k-points): 4.0 min on 4 vCPUs (AMD EPYC)."]}}